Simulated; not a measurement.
{"formula": "Sr3Nb2O8", "space_group": "R-3m", "property": "lattice thermal conductivity", "of": {"temperature_K": 300}, "method": {"name": "harmonic phonons by finite displacements in r²SCAN", "program": "Our DFT code for the forces and phonopy 4.13 for the interpolation, with our own scripts for the force constants and sums", "known_error": "In our tests of r²SCAN, 11 of 136 crystals with a measured structure had an imaginary mode, and in 7 crystals whose lowest mode was at 20i to 73i cm⁻¹, VASP's lay within 9 cm⁻¹ of it."}, "notes": ["Wavevectors q are in the reciprocal axes of the conventional cell.", "The remaining notes are on the crystal's structure and ground state.", "In a wide-gap oxide of Ti, V, Nb, Ta, Mo or W, the gap in r²SCAN is typically 0 to 15% below the measured edge of absorption, by our tests."], "caution": "Some of these results are doubtful; see the notes after them.", "structure": {"cell": {"a": 5.927, "c": 20.098}, "sites": [["Sr", "3a", 0, 0, 0], ["Sr", "6c", 0, 0, 0.1945], ["Nb", "6c", 0, 0, 0.404], ["O", "6c", 0, 0, 0.3131], ["O", "18h", 0.1629, 0.8371, 0.1008]], "relaxed_in": "r²SCAN", "starting_structure": "a calculated one from the Alexandria database"}, "values": {"conductivity_W_per_m_K": null}, "ground_state": {"method": "r²SCAN", "program": "our DFT code", "energy_above_hull_meV_per_atom": 62, "magnetic_order": "none"}, "notes_on_the_results": {"notes": ["No conductivity was calculated, since the Boltzmann equation needs every phonon to be real.", "There are imaginary modes at 4 of the 4 wavevectors that were calculated. The lowest calculated mode is 104i cm⁻¹ at q = (0, 0, 3/2). It has 100% of its kinetic energy on O, and moves the atoms mostly perpendicular to c. O moves furthest. So the crystal would distort at 0 K, unless zero-point motion prevents it. Heat can make such a structure stable, which harmonic phonons can't show."]}, "run_times": {"this_property": ["Our DFT code, r²SCAN single point, 13 runs (13 atoms, 4×4×4 k-mesh): 9 to 18 s each on 4 vCPUs (AMD EPYC), summing to 3.6 min.", "Our DFT code, r²SCAN single point, 32 runs (26 atoms, 32 k-points): 9 to 19 s each on 16 vCPUs (AMD EPYC), summing to 6.8 min.", "Our DFT code, r²SCAN DFPT permittivity and Born charges with their ground state (13 atoms, 4×4×4 k-mesh, further k-points of its own for the field's response): 12 s on 4 vCPUs (AMD EPYC 9R45).", "phonopy, phonon spectrum and thermal properties from given force constants (13 atoms): 4 s on 4 vCPUs (AMD EPYC).", "phonopy, phonon density of states from given force constants (13 atoms): 3 s on 4 vCPUs (AMD EPYC).", "Together these used 2.1 vCPU-hours."]}}